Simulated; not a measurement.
{"material": "amorphous Si₀.₈Y₀.₂O₁.₃₈N₀.₃₅ on GaN", "family": "amorphous insulators on GaN and silicon carbide", "design": {"channel": "GaN", "host": "Si", "guest": "Y", "share": 0.2, "nitrogen": 0.2}, "what": "one periodic stack of amorphous Si₀.₈Y₀.₂O₁.₃₈N₀.₃₅ and GaN(0001), with two interfaces", "formula": "Ga120Y9H18N137O69Si36", "method": "Quenched from the melt with the learned potential PET-MAD, and partly relaxed in r²SCAN with the channel's inner planes held. The barriers use this stack's line-up, HSE06 edges for the channel, and dielectric-dependent PBE0 edges for the vibrating glass. The channel is two mirrored halves, whose backs are capped with hydrogen and face each other across a gap.", "check_against_measurements": {"summary": "Barriers for holes were compared with 18 photoemission values from three groups, mostly of simple oxides on GaN. A change of insulator within one group's values was 0.63 eV off, against 1.03 eV for predicting no change, but among the metal oxides alone it was hardly better than predicting no change. Barriers for electrons failed the same check (1.6 eV off, no better than no change), and oxynitrides, the interface's own dipole and the other properties are unchecked.", "properties": {"barrier for holes": {"bar": "missed, with an error in a change of 0.63 eV, where 0.5 was allowed and predicting no change gives 1.03", "least_change_taken_as_resolved": "0.65 eV"}}, "failed": {"barrier for electrons": "an error in a change of 1.63 eV, against a bar of 0.50 and 1.60 for predicting no change"}}, "known_limit": "Against 12 measured cases on GaN and SiC, ten of this method's conduction edges were within about 0.8 eV, as often high as low. MgO's was about 3 eV too low, and that of an oxide of Al and Ti 1.5 eV too high. So a change in the barrier for electrons between insulators was no better than predicting none.", "caveats": ["By our own rule, a cell is partly crystallised if its cations' strongest Bragg peak is over half a perfect crystal's. Glassy ones have 0.15 to 0.4 of it, and some lie between.", "The hybrid's gaps of these glasses can miss those of real films by about 2 eV either way. Silica's is 9.9 eV against a measured 8.9 (Afanas'ev and Stesmans, 2000), and MgO's barriers on GaN are 2.3 eV for holes and 0.1 for electrons, against a measured 1.2 and 2.8 (Supardan and colleagues, 2019)."], "against_photoemission": "This very pair wasn't compared. In the check's SiO₂ on GaN, the barrier for holes is within 0.1 eV of the median of 2 series of measurements (whose values span 1.2 eV). Nitrogen moves the valence edge, and this design may miss by another amount.", "quench_ps": 13.8, "partly_crystallised": false, "strongest_bragg_peak_of_the_cations": 0.317, "barriers_ev": {"electrons": 3.78, "holes": -0.168}, "r2scan_gap_at_one_k_point_ev": 0.403, "largest_force_left_ev_angstrom": 0.723, "structure_from_learned_potential": {"lattice_angstrom": [[9.567, 5.524, 0.0], [-9.567, 5.524, 0.0], [0.0, 0.0, 47.193]], "sites_fractional": [["Ga", 0.0039, 0.5062, 0.5888], ["Ga", 0.1676, 0.8458, 0.5959], ["Ga", 0.0017, 0.0039, 0.5932], ["Ga", 0.1762, 0.3457, 0.5951], ["Ga", 0.3474, 0.6753, 0.5934], ["Ga", 0.3342, 0.1736, 0.5951], ["Ga", 0.5055, 0.5023, 0.5941], ["Ga", 0.6735, 0.8478, 0.5925], ["Ga", 0.5122, 0.026, 0.5931], ["Ga", 0.6607, 0.3201, 0.5937], ["Ga", 0.8414, 0.6786, 0.5984], ["Ga", 0.8435, 0.1738, 0.5915], ["N", 0.1746, 0.6757, 0.5841], ["N", 0.3359, 0.0058, 0.5812], ["N", 0.1688, 0.1751, 0.5816], ["N", 0.3432, 0.5092, 0.5795], ["N", 0.5048, 0.8496, 0.5816], ["N", 0.5053, 0.3378, 0.5803], ["N", 0.6729, 0.6754, 0.5835], ["N", 0.838, 0.0058, 0.5784], ["N", 0.682, 0.1737, 0.5771], ["N", 0.8309, 0.5012, 0.585], ["N", 0.0006, 0.8344, 0.5798], ["N", 0.0102, 0.344, 0.5803], ["Ga", 0.1695, 0.67, 0.5394], ["Ga", 0.3333, 0.0008, 0.5397], ["Ga", 0.1671, 0.1678, 0.5398], ["Ga", 0.3344, 0.5003, 0.5389], ["Ga", 0.5011, 0.8362, 0.5393], ["Ga", 0.4999, 0.3335, 0.5392], ["Ga", 0.6678, 0.6677, 0.5403], ["Ga", 0.8341, 0.0004, 0.5381], ["Ga", 0.6683, 0.167, 0.5374], ["Ga", 0.831, 0.5002, 0.5396], ["Ga", 0.9996, 0.8332, 0.5393], ["Ga", 0.0015, 0.3331, 0.5385], ["N", 0.0, 0.5, 0.5259], ["N", 0.1667, 0.8333, 0.5259], ["N", 0.0, 0.0, 0.5259], ["N", 0.1667, 0.3333, 0.5259], ["N", 0.3333, 0.6667, 0.5259], ["N", 0.3333, 0.1667, 0.5259], ["N", 0.5, 0.5, 0.5259], ["N", 0.6667, 0.8333, 0.5259], ["N", 0.5, 0.0, 0.5259], ["N", 0.6667, 0.3333, 0.5259], ["N", 0.8333, 0.6667, 0.5259], ["N", 0.8333, 0.1667, 0.5259], ["Ga", 0.0, 0.5, 0.4845], ["Ga", 0.1667, 0.8333, 0.4845], ["Ga", 0.0, 0.0, 0.4845], ["Ga", 0.1667, 0.3333, 0.4845], ["Ga", 0.3333, 0.6667, 0.4845], ["Ga", 0.3333, 0.1667, 0.4845], ["Ga", 0.5, 0.5, 0.4845], ["Ga", 0.6667, 0.8333, 0.4845], ["Ga", 0.5, 0.0, 0.4845], ["Ga", 0.6667, 0.3333, 0.4845], ["Ga", 0.8333, 0.6667, 0.4845], ["Ga", 0.8333, 0.1667, 0.4845], ["N", 0.1667, 0.6667, 0.4709], ["N", 0.3333, 1.0, 0.4709], ["N", 0.1667, 0.1667, 0.4709], ["N", 0.3333, 0.5, 0.4709], ["N", 0.5, 0.8333, 0.4709], ["N", 0.5, 0.3333, 0.4709], ["N", 0.6667, 0.6667, 0.4709], ["N", 0.8333, 1.0, 0.4709], ["N", 0.6667, 0.1667, 0.4709], ["N", 0.8333, 0.5, 0.4709], ["N", 0.0, 0.8333, 0.4709], ["N", 1.0, 0.3333, 0.4709], ["Ga", 0.1667, 0.6667, 0.4294], ["Ga", 0.3333, 1.0, 0.4294], ["Ga", 0.1667, 0.1667, 0.4294], ["Ga", 0.3333, 0.5, 0.4294], ["Ga", 0.5, 0.8333, 0.4294], ["Ga", 0.5, 0.3333, 0.4294], ["Ga", 0.6667, 0.6667, 0.4294], ["Ga", 0.8333, 1.0, 0.4294], ["Ga", 0.6667, 0.1667, 0.4294], ["Ga", 0.8333, 0.5, 0.4294], ["Ga", 0.0, 0.8333, 0.4294], ["Ga", 1.0, 0.3333, 0.4294], ["N", 0.0, 0.5, 0.4159], ["N", 0.1667, 0.8333, 0.4159], ["N", 0.0, 0.0, 0.4159], ["N", 0.1667, 0.3333, 0.4159], ["N", 0.3333, 0.6667, 0.4159], ["N", 0.3333, 0.1667, 0.4159], ["N", 0.5, 0.5, 0.4159], ["N", 0.6667, 0.8333, 0.4159], ["N", 0.5, 0.0, 0.4159], ["N", 0.6667, 0.3333, 0.4159], ["N", 0.8333, 0.6667, 0.4159], ["N", 0.8333, 0.1667, 0.4159], ["Ga", 0.0, 0.5, 0.3744], ["Ga", 0.1667, 0.8333, 0.3744], ["Ga", 0.0, 0.0, 0.3744], ["Ga", 0.1667, 0.3333, 0.3744], ["Ga", 0.3333, 0.6667, 0.3744], ["Ga", 0.3333, 0.1667, 0.3744], ["Ga", 0.5, 0.5, 0.3744], ["Ga", 0.6667, 0.8333, 0.3744], ["Ga", 0.5, 0.0, 0.3744], ["Ga", 0.6667, 0.3333, 0.3744], ["Ga", 0.8333, 0.6667, 0.3744], ["Ga", 0.8333, 0.1667, 0.3744], ["N", 0.1667, 0.6667, 0.3608], ["N", 0.3333, 1.0, 0.3608], ["N", 0.1667, 0.1667, 0.3608], ["N", 0.3333, 0.5, 0.3608], ["N", 0.5, 0.8333, 0.3608], ["N", 0.5, 0.3333, 0.3608], ["N", 0.6667, 0.6667, 0.3608], ["N", 0.8333, 1.0, 0.3608], ["N", 0.6667, 0.1667, 0.3608], ["N", 0.8333, 0.5, 0.3608], ["N", 0.0, 0.8333, 0.3608], ["N", 1.0, 0.3333, 0.3608], ["H", 0.3333, 1.0, 0.3392], ["H", 0.1667, 0.1667, 0.3392], ["H", 0.3333, 0.5, 0.3392], ["H", 0.5, 0.8333, 0.3392], ["H", 0.6667, 0.6667, 0.3392], ["H", 0.6667, 0.1667, 0.3392], ["H", 0.8333, 0.5, 0.3392], ["H", 0.0, 0.8333, 0.3392], ["H", 1.0, 0.3333, 0.3392], ["Ga", 0.9982, 0.4987, 0.0053], ["Ga", 0.1768, 0.8371, 0.994], ["Ga", 0.0118, 0.0144, 0.9981], ["Ga", 0.1566, 0.3185, 0.999], ["Ga", 0.338, 0.6837, 0.9974], ["Ga", 0.3375, 0.1663, 0.0034], ["Ga", 0.5027, 0.4935, 0.9951], ["Ga", 0.6642, 0.8263, 0.9997], ["Ga", 0.4816, 0.9795, 0.9998], ["Ga", 0.6659, 0.3279, 0.0011], ["Ga", 0.8356, 0.6696, 0.0036], ["Ga", 0.8275, 0.1627, 0.0023], ["N", 0.1631, 0.6652, 0.0125], ["N", 0.3287, 0.9966, 0.0148], ["N", 0.1734, 0.1683, 0.0164], ["N", 0.3309, 0.4998, 0.0073], ["N", 0.5051, 0.83, 0.0156], ["N", 0.5046, 0.3357, 0.0145], ["N", 0.6627, 0.6597, 0.0131], ["N", 0.8347, 0.998, 0.0119], ["N", 0.656, 0.1546, 0.0128], ["N", 0.8335, 0.5004, 0.0151], ["N", 0.0035, 0.84, 0.0123], ["N", 0.9963, 0.3307, 0.0139], ["Ga", 0.1679, 0.6691, 0.0547], ["Ga", 0.3321, 0.9988, 0.0552], ["Ga", 0.1672, 0.1661, 0.0563], ["Ga", 0.334, 0.5006, 0.0528], ["Ga", 0.5009, 0.8332, 0.0557], ["Ga", 0.5004, 0.3344, 0.0553], ["Ga", 0.6648, 0.6651, 0.0547], ["Ga", 0.8338, 0.9984, 0.0545], ["Ga", 0.6639, 0.1642, 0.0549], ["Ga", 0.8328, 0.5002, 0.0564], ["Ga", 0.0027, 0.8361, 0.054], ["Ga", 0.0004, 0.3326, 0.0559], ["N", 0.0, 0.5, 0.0686], ["N", 0.1667, 0.8333, 0.0686], ["N", 0.0, 0.0, 0.0686], ["N", 0.1667, 0.3333, 0.0686], ["N", 0.3333, 0.6667, 0.0686], ["N", 0.3333, 0.1667, 0.0686], ["N", 0.5, 0.5, 0.0686], ["N", 0.6667, 0.8333, 0.0686], ["N", 0.5, 0.0, 0.0686], ["N", 0.6667, 0.3333, 0.0686], ["N", 0.8333, 0.6667, 0.0686], ["N", 0.8333, 0.1667, 0.0686], ["Ga", 0.0, 0.5, 0.1101], ["Ga", 0.1667, 0.8333, 0.1101], ["Ga", 0.0, 0.0, 0.1101], ["Ga", 0.1667, 0.3333, 0.1101], ["Ga", 0.3333, 0.6667, 0.1101], ["Ga", 0.3333, 0.1667, 0.1101], ["Ga", 0.5, 0.5, 0.1101], ["Ga", 0.6667, 0.8333, 0.1101], ["Ga", 0.5, 0.0, 0.1101], ["Ga", 0.6667, 0.3333, 0.1101], ["Ga", 0.8333, 0.6667, 0.1101], ["Ga", 0.8333, 0.1667, 0.1101], ["N", 0.1667, 0.6667, 0.1236], ["N", 0.3333, 1.0, 0.1236], ["N", 0.1667, 0.1667, 0.1236], ["N", 0.3333, 0.5, 0.1236], ["N", 0.5, 0.8333, 0.1236], ["N", 0.5, 0.3333, 0.1236], ["N", 0.6667, 0.6667, 0.1236], ["N", 0.8333, 1.0, 0.1236], ["N", 0.6667, 0.1667, 0.1236], ["N", 0.8333, 0.5, 0.1236], ["N", 0.0, 0.8333, 0.1236], ["N", 1.0, 0.3333, 0.1236], ["Ga", 0.1667, 0.6667, 0.1651], ["Ga", 0.3333, 1.0, 0.1651], ["Ga", 0.1667, 0.1667, 0.1651], ["Ga", 0.3333, 0.5, 0.1651], ["Ga", 0.5, 0.8333, 0.1651], ["Ga", 0.5, 0.3333, 0.1651], ["Ga", 0.6667, 0.6667, 0.1651], ["Ga", 0.8333, 1.0, 0.1651], ["Ga", 0.6667, 0.1667, 0.1651], ["Ga", 0.8333, 0.5, 0.1651], ["Ga", 0.0, 0.8333, 0.1651], ["Ga", 1.0, 0.3333, 0.1651], ["N", 0.0, 0.5, 0.1787], ["N", 0.1667, 0.8333, 0.1787], ["N", 0.0, 0.0, 0.1787], ["N", 0.1667, 0.3333, 0.1787], ["N", 0.3333, 0.6667, 0.1787], ["N", 0.3333, 0.1667, 0.1787], ["N", 0.5, 0.5, 0.1787], ["N", 0.6667, 0.8333, 0.1787], ["N", 0.5, 0.0, 0.1787], ["N", 0.6667, 0.3333, 0.1787], ["N", 0.8333, 0.6667, 0.1787], ["N", 0.8333, 0.1667, 0.1787], ["Ga", 0.0, 0.5, 0.2201], ["Ga", 0.1667, 0.8333, 0.2201], ["Ga", 0.0, 0.0, 0.2201], ["Ga", 0.1667, 0.3333, 0.2201], ["Ga", 0.3333, 0.6667, 0.2201], ["Ga", 0.3333, 0.1667, 0.2201], ["Ga", 0.5, 0.5, 0.2201], ["Ga", 0.6667, 0.8333, 0.2201], ["Ga", 0.5, 0.0, 0.2201], ["Ga", 0.6667, 0.3333, 0.2201], ["Ga", 0.8333, 0.6667, 0.2201], ["Ga", 0.8333, 0.1667, 0.2201], ["N", 0.1667, 0.6667, 0.2337], ["N", 0.3333, 1.0, 0.2337], ["N", 0.1667, 0.1667, 0.2337], ["N", 0.3333, 0.5, 0.2337], ["N", 0.5, 0.8333, 0.2337], ["N", 0.5, 0.3333, 0.2337], ["N", 0.6667, 0.6667, 0.2337], ["N", 0.8333, 1.0, 0.2337], ["N", 0.6667, 0.1667, 0.2337], ["N", 0.8333, 0.5, 0.2337], ["N", 0.0, 0.8333, 0.2337], ["N", 1.0, 0.3333, 0.2337], ["H", 0.3333, 1.0, 0.2553], ["H", 0.1667, 0.1667, 0.2553], ["H", 0.3333, 0.5, 0.2553], ["H", 0.5, 0.8333, 0.2553], ["H", 0.6667, 0.6667, 0.2553], ["H", 0.6667, 0.1667, 0.2553], ["H", 0.8333, 0.5, 0.2553], ["H", 0.0, 0.8333, 0.2553], ["H", 1.0, 0.3333, 0.2553], ["O", 0.1895, 0.4342, 0.7151], ["N", 0.5178, 0.4251, 0.7716], ["Si", 0.9077, 0.7304, 0.881], ["Si", 0.1567, 0.4611, 0.7763], ["N", 0.0165, 0.9101, 0.6841], ["O", 0.2409, 0.0314, 0.7197], ["Si", 0.9416, 0.156, 0.7529], ["N", 0.5354, 0.4478, 0.9559], ["N", 0.1727, 0.6142, 0.7674], ["O", 0.3341, 0.9522, 0.917], ["O", 0.0619, 0.2857, 0.8533], ["O", 0.3529, 0.2769, 0.8172], ["Si", 0.8685, 0.9246, 0.7985], ["Si", 0.9479, 0.8045, 0.9465], ["O", 0.2968, 0.9184, 0.7829], ["N", 0.7395, 0.7614, 0.8027], ["O", 0.4862, 0.4853, 0.6333], ["O", 0.8104, 0.1068, 0.872], ["Si", 0.3625, 0.5097, 0.6452], ["O", 0.9541, 0.8639, 0.8618], ["Si", 0.3407, 0.8269, 0.9352], ["Y", 0.4525, 0.1851, 0.716], ["O", 0.7957, 0.1417, 0.7409], ["O", 0.2046, 0.4374, 0.9372], ["Si", 0.7312, 0.0987, 0.9005], ["O", 0.753, 0.5003, 0.9157], ["Si", 0.0262, 0.9777, 0.8376], ["N", 0.0312, 0.3072, 0.7691], ["O", 0.4255, 0.6773, 0.6313], ["O", 0.9161, 0.933, 0.9554], ["Y", 0.6953, 0.5594, 0.6737], ["O", 0.3315, 0.7081, 0.7178], ["Si", 0.3559, 0.8992, 0.6777], ["Si", 0.1932, 0.28, 0.7131], ["O", 0.4185, 0.1555, 0.8714], ["O", 0.4641, 0.5948, 0.7342], ["O", 0.2935, 0.2715, 0.9227], ["N", 0.953, 0.971, 0.6312], ["O", 0.8789, 0.0058, 0.7699], ["Si", 0.6158, 0.8218, 0.9298], ["O", 0.8746, 0.5289, 0.7023], ["O", 0.1848, 0.8141, 0.8345], ["Si", 0.0013, 0.8634, 0.6483], ["O", 0.9457, 0.6217, 0.816], ["O", 0.6224, 0.7092, 0.9081], ["O", 0.8637, 0.0412, 0.6776], ["O", 0.8355, 0.2372, 0.8253], ["Si", 0.4086, 0.4142, 0.7975], ["Y", 0.0807, 0.7592, 0.7807], ["N", 0.0353, 0.1404, 0.7254], ["N", 0.7245, 0.3595, 0.963], ["O", 0.1386, 0.8737, 0.6328], ["O", 0.8195, 0.6545, 0.9615], ["O", 0.8704, 0.6991, 0.6386], ["O", 0.2029, 0.6784, 0.9269], ["O", 0.5701, 0.1738, 0.6228], ["O", 0.844, 0.5503, 0.7594], ["N", 0.751, 0.9909, 0.9238], ["Si", 0.4253, 0.283, 0.9424], ["O", 0.0633, 0.4572, 0.8942], ["O", 0.1793, 0.079, 0.8478], ["O", 0.1519, 0.2066, 0.6807], ["O", 0.3457, 0.1866, 0.6329], ["Si", 0.4458, 0.0899, 0.8998], ["N", 0.9164, 0.0372, 0.8274], ["O", 0.7929, 0.2588, 0.9136], ["O", 0.5182, 0.5404, 0.8189], ["O", 0.6889, 0.3652, 0.8314], ["Si", 0.1357, 0.4511, 0.8644], ["Si", 0.1299, 0.8844, 0.7069], ["Y", 0.3015, 0.2962, 0.8623], ["O", 0.3524, 0.1608, 0.965], ["O", 0.2921, 0.4597, 0.7893], ["Si", 0.0099, 0.0638, 0.6924], ["O", 0.527, 0.0516, 0.7444], ["Y", 0.4069, 0.8218, 0.7661], ["O", 0.4717, 0.8182, 0.9219], ["O", 0.9867, 0.6468, 0.8723], ["N", 0.1938, 0.7961, 0.6871], ["N", 0.0747, 0.1879, 0.9668], ["O", 0.2109, 0.4163, 0.6316], ["N", 0.3548, 0.3243, 0.7224], ["O", 0.7029, 0.2512, 0.7824], ["O", 0.093, 0.8346, 0.959], ["O", 0.5788, 0.3382, 0.6651], ["O", 0.4689, 0.8521, 0.6694], ["Si", 0.06, 0.6599, 0.8412], ["O", 0.5075, 0.2347, 0.9195], ["Si", 0.6009, 0.6338, 0.8777], ["Y", 0.337, 0.034, 0.8235], ["O", 0.6371, 0.7264, 0.6694], ["Si", 0.5559, 0.79, 0.6543], ["Si", 0.6894, 0.2297, 0.8166], ["O", 0.6914, 0.3053, 0.7305], ["Si", 0.4772, 0.1928, 0.6496], ["N", 0.6382, 0.5064, 0.7185], ["Si", 0.6811, 0.1806, 0.7513], ["Si", 0.348, 0.5757, 0.7114], ["Si", 0.768, 0.4811, 0.7296], ["Si", 0.8495, 0.0313, 0.6437], ["O", 0.1067, 0.5411, 0.8413], ["O", 0.8373, 0.1809, 0.9615], ["O", 0.9337, 0.7864, 0.913], ["O", 0.6769, 0.9121, 0.6323], ["Si", 0.829, 0.3143, 0.9461], ["O", 0.0186, 0.1723, 0.9165], ["O", 0.0183, 0.9145, 0.8045], ["Y", 0.0913, 0.6035, 0.7198], ["N", 0.4309, 0.0678, 0.6739], ["O", 0.3726, 0.5456, 0.6782], ["O", 0.5862, 0.7301, 0.8536], ["Y", 0.6549, 0.3823, 0.8785], ["Si", 0.1574, 0.2714, 0.9363], ["Si", 0.9107, 0.0795, 0.9432], ["O", 0.5507, 0.089, 0.8241], ["O", 0.4961, 0.7708, 0.8015], ["Si", 0.7044, 0.4907, 0.9476], ["O", 0.0603, 0.7772, 0.7337], ["N", 0.3515, 0.8398, 0.9713], ["Si", 0.4947, 0.4625, 0.7382], ["O", 0.5762, 0.0672, 0.8919], ["O", 0.9854, 0.4544, 0.9477], ["O", 0.7473, 0.6291, 0.8703], ["O", 0.509, 0.4622, 0.8784], ["O", 0.8717, 0.1725, 0.6294], ["Si", 0.903, 0.1645, 0.8437], ["Y", 0.7268, 0.54, 0.799], ["Si", 0.5827, 0.7136, 0.8183], ["O", 0.2913, 0.4861, 0.8683], ["O", 0.6182, 0.7795, 0.9622], ["Si", 0.1187, 0.5123, 0.9256]]}, "structure_after_r2scan": {"lattice_angstrom": [[9.567, 5.524, 0.0], [-9.567, 5.524, 0.0], [0.0, 0.0, 47.193]], "sites_fractional": [["Ga", 0.0015, 0.5045, 0.5898], ["Ga", 0.1641, 0.8448, 0.596], ["Ga", 0.9983, 0.004, 0.5934], ["Ga", 0.1719, 0.3444, 0.5953], ["Ga", 0.344, 0.6739, 0.5935], ["Ga", 0.332, 0.1699, 0.5963], ["Ga", 0.5009, 0.4991, 0.5952], ["Ga", 0.6711, 0.8456, 0.5927], ["Ga", 0.5058, 0.0166, 0.5926], ["Ga", 0.6549, 0.3236, 0.6024], ["Ga", 0.8399, 0.6775, 0.5981], ["Ga", 0.8364, 0.1735, 0.5923], ["N", 0.172, 0.6747, 0.5837], ["N", 0.3311, 0.0033, 0.5807], ["N", 0.1679, 0.1747, 0.5821], ["N", 0.3406, 0.5078, 0.5797], ["N", 0.5028, 0.8448, 0.5807], ["N", 0.5036, 0.3354, 0.582], ["N", 0.6693, 0.6727, 0.5836], ["N", 0.8341, 0.0062, 0.5784], ["N", 0.6764, 0.1807, 0.5795], ["N", 0.8298, 0.5014, 0.5855], ["N", 0.9979, 0.8352, 0.5797], ["N", 0.0062, 0.3417, 0.5803], ["Ga", 0.1687, 0.6696, 0.5398], ["Ga", 0.3324, 0.0007, 0.5398], ["Ga", 0.1676, 0.1679, 0.5403], ["Ga", 0.3345, 0.5003, 0.5392], ["Ga", 0.5007, 0.8356, 0.5392], ["Ga", 0.5011, 0.3329, 0.5407], ["Ga", 0.6672, 0.667, 0.5406], ["Ga", 0.8338, 0.0007, 0.5384], ["Ga", 0.6685, 0.1697, 0.5393], ["Ga", 0.8292, 0.4988, 0.5409], ["Ga", 0.9992, 0.8331, 0.5394], ["Ga", 0.0011, 0.3331, 0.5389], ["N", 0.0, 0.5, 0.5259], ["N", 0.1667, 0.8333, 0.5259], ["N", 0.0, 0.0, 0.5259], ["N", 0.1667, 0.3333, 0.5259], ["N", 0.3333, 0.6667, 0.5259], ["N", 0.3333, 0.1667, 0.5259], ["N", 0.5, 0.5, 0.5259], ["N", 0.6667, 0.8333, 0.5259], ["N", 0.5, 0.0, 0.5259], ["N", 0.6667, 0.3333, 0.5259], ["N", 0.8333, 0.6667, 0.5259], ["N", 0.8333, 0.1667, 0.5259], ["Ga", 0.0, 0.5, 0.4845], ["Ga", 0.1667, 0.8333, 0.4845], ["Ga", 0.0, 0.0, 0.4845], ["Ga", 0.1667, 0.3333, 0.4845], ["Ga", 0.3333, 0.6667, 0.4845], ["Ga", 0.3333, 0.1667, 0.4845], ["Ga", 0.5, 0.5, 0.4845], ["Ga", 0.6667, 0.8333, 0.4845], ["Ga", 0.5, 0.0, 0.4845], ["Ga", 0.6667, 0.3333, 0.4845], ["Ga", 0.8333, 0.6667, 0.4845], ["Ga", 0.8333, 0.1667, 0.4845], ["N", 0.1667, 0.6667, 0.4709], ["N", 0.3333, 1.0, 0.4709], ["N", 0.1667, 0.1667, 0.4709], ["N", 0.3333, 0.5, 0.4709], ["N", 0.5, 0.8333, 0.4709], ["N", 0.5, 0.3333, 0.4709], ["N", 0.6667, 0.6667, 0.4709], ["N", 0.8333, 1.0, 0.4709], ["N", 0.6667, 0.1667, 0.4709], ["N", 0.8333, 0.5, 0.4709], ["N", 0.0, 0.8333, 0.4709], ["N", 1.0, 0.3333, 0.4709], ["Ga", 0.1667, 0.6667, 0.4294], ["Ga", 0.3333, 1.0, 0.4294], ["Ga", 0.1667, 0.1667, 0.4294], ["Ga", 0.3333, 0.5, 0.4294], ["Ga", 0.5, 0.8333, 0.4294], ["Ga", 0.5, 0.3333, 0.4294], ["Ga", 0.6667, 0.6667, 0.4294], ["Ga", 0.8333, 1.0, 0.4294], ["Ga", 0.6667, 0.1667, 0.4294], ["Ga", 0.8333, 0.5, 0.4294], ["Ga", 0.0, 0.8333, 0.4294], ["Ga", 1.0, 0.3333, 0.4294], ["N", 0.0, 0.5, 0.4159], ["N", 0.1667, 0.8333, 0.4159], ["N", 0.0, 0.0, 0.4159], ["N", 0.1667, 0.3333, 0.4159], ["N", 0.3333, 0.6667, 0.4159], ["N", 0.3333, 0.1667, 0.4159], ["N", 0.5, 0.5, 0.4159], ["N", 0.6667, 0.8333, 0.4159], ["N", 0.5, 0.0, 0.4159], ["N", 0.6667, 0.3333, 0.4159], ["N", 0.8333, 0.6667, 0.4159], ["N", 0.8333, 0.1667, 0.4159], ["Ga", 0.0, 0.5, 0.3744], ["Ga", 0.1667, 0.8333, 0.3744], ["Ga", 0.0, 0.0, 0.3744], ["Ga", 0.1667, 0.3333, 0.3744], ["Ga", 0.3333, 0.6667, 0.3744], ["Ga", 0.3333, 0.1667, 0.3744], ["Ga", 0.5, 0.5, 0.3744], ["Ga", 0.6667, 0.8333, 0.3744], ["Ga", 0.5, 0.0, 0.3744], ["Ga", 0.6667, 0.3333, 0.3744], ["Ga", 0.8333, 0.6667, 0.3744], ["Ga", 0.8333, 0.1667, 0.3744], ["N", 0.1667, 0.6667, 0.3608], ["N", 0.3333, 1.0, 0.3608], ["N", 0.1667, 0.1667, 0.3608], ["N", 0.3333, 0.5, 0.3608], ["N", 0.5, 0.8333, 0.3608], ["N", 0.5, 0.3333, 0.3608], ["N", 0.6667, 0.6667, 0.3608], ["N", 0.8333, 1.0, 0.3608], ["N", 0.6667, 0.1667, 0.3608], ["N", 0.8333, 0.5, 0.3608], ["N", 0.0, 0.8333, 0.3608], ["N", 1.0, 0.3333, 0.3608], ["H", 0.3333, 1.0, 0.3392], ["H", 0.1667, 0.1667, 0.3392], ["H", 0.3333, 0.5, 0.3392], ["H", 0.5, 0.8333, 0.3392], ["H", 0.6667, 0.6667, 0.3392], ["H", 0.6667, 0.1667, 0.3392], ["H", 0.8333, 0.5, 0.3392], ["H", 0.0, 0.8333, 0.3392], ["H", 1.0, 0.3333, 0.3392], ["Ga", 0.9958, 0.496, 0.0047], ["Ga", 0.1744, 0.8342, 0.9938], ["Ga", 0.0097, 0.0127, 0.9977], ["Ga", 0.1531, 0.3148, 0.9989], ["Ga", 0.3355, 0.6814, 0.9969], ["Ga", 0.3355, 0.1639, 0.0038], ["Ga", 0.5005, 0.4906, 0.9948], ["Ga", 0.6603, 0.8222, 0.9993], ["Ga", 0.4781, 0.9766, 0.9993], ["Ga", 0.6635, 0.3247, 0.0012], ["Ga", 0.8336, 0.6668, 0.0034], ["Ga", 0.8249, 0.1594, 0.0023], ["N", 0.1609, 0.6625, 0.0126], ["N", 0.3264, 0.9936, 0.015], ["N", 0.1717, 0.1664, 0.0166], ["N", 0.3283, 0.497, 0.0072], ["N", 0.5024, 0.8278, 0.0153], ["N", 0.5031, 0.3335, 0.0147], ["N", 0.6606, 0.6571, 0.0131], ["N", 0.8316, 0.9945, 0.0119], ["N", 0.6539, 0.1517, 0.013], ["N", 0.8319, 0.4982, 0.0151], ["N", 0.0011, 0.838, 0.0124], ["N", 0.9938, 0.3282, 0.0139], ["Ga", 0.1674, 0.6686, 0.0545], ["Ga", 0.3319, 0.9984, 0.0552], ["Ga", 0.167, 0.166, 0.0562], ["Ga", 0.3336, 0.5002, 0.0524], ["Ga", 0.5007, 0.8331, 0.0554], ["Ga", 0.5003, 0.3343, 0.0552], ["Ga", 0.6645, 0.6648, 0.0545], ["Ga", 0.8333, 0.9977, 0.0542], ["Ga", 0.6633, 0.1636, 0.0547], ["Ga", 0.8327, 0.5001, 0.0562], ["Ga", 0.0023, 0.836, 0.0537], ["Ga", 0.0002, 0.3326, 0.0557], ["N", 0.0, 0.5, 0.0686], ["N", 0.1667, 0.8333, 0.0686], ["N", 0.0, 0.0, 0.0686], ["N", 0.1667, 0.3333, 0.0686], ["N", 0.3333, 0.6667, 0.0686], ["N", 0.3333, 0.1667, 0.0686], ["N", 0.5, 0.5, 0.0686], ["N", 0.6667, 0.8333, 0.0686], ["N", 0.5, 0.0, 0.0686], ["N", 0.6667, 0.3333, 0.0686], ["N", 0.8333, 0.6667, 0.0686], ["N", 0.8333, 0.1667, 0.0686], ["Ga", 0.0, 0.5, 0.1101], ["Ga", 0.1667, 0.8333, 0.1101], ["Ga", 0.0, 0.0, 0.1101], ["Ga", 0.1667, 0.3333, 0.1101], ["Ga", 0.3333, 0.6667, 0.1101], ["Ga", 0.3333, 0.1667, 0.1101], ["Ga", 0.5, 0.5, 0.1101], ["Ga", 0.6667, 0.8333, 0.1101], ["Ga", 0.5, 0.0, 0.1101], ["Ga", 0.6667, 0.3333, 0.1101], ["Ga", 0.8333, 0.6667, 0.1101], ["Ga", 0.8333, 0.1667, 0.1101], ["N", 0.1667, 0.6667, 0.1236], ["N", 0.3333, 1.0, 0.1236], ["N", 0.1667, 0.1667, 0.1236], ["N", 0.3333, 0.5, 0.1236], ["N", 0.5, 0.8333, 0.1236], ["N", 0.5, 0.3333, 0.1236], ["N", 0.6667, 0.6667, 0.1236], ["N", 0.8333, 1.0, 0.1236], ["N", 0.6667, 0.1667, 0.1236], ["N", 0.8333, 0.5, 0.1236], ["N", 0.0, 0.8333, 0.1236], ["N", 1.0, 0.3333, 0.1236], ["Ga", 0.1667, 0.6667, 0.1651], ["Ga", 0.3333, 1.0, 0.1651], ["Ga", 0.1667, 0.1667, 0.1651], ["Ga", 0.3333, 0.5, 0.1651], ["Ga", 0.5, 0.8333, 0.1651], ["Ga", 0.5, 0.3333, 0.1651], ["Ga", 0.6667, 0.6667, 0.1651], ["Ga", 0.8333, 1.0, 0.1651], ["Ga", 0.6667, 0.1667, 0.1651], ["Ga", 0.8333, 0.5, 0.1651], ["Ga", 0.0, 0.8333, 0.1651], ["Ga", 1.0, 0.3333, 0.1651], ["N", 0.0, 0.5, 0.1787], ["N", 0.1667, 0.8333, 0.1787], ["N", 0.0, 0.0, 0.1787], ["N", 0.1667, 0.3333, 0.1787], ["N", 0.3333, 0.6667, 0.1787], ["N", 0.3333, 0.1667, 0.1787], ["N", 0.5, 0.5, 0.1787], ["N", 0.6667, 0.8333, 0.1787], ["N", 0.5, 0.0, 0.1787], ["N", 0.6667, 0.3333, 0.1787], ["N", 0.8333, 0.6667, 0.1787], ["N", 0.8333, 0.1667, 0.1787], ["Ga", 0.0, 0.5, 0.2201], ["Ga", 0.1667, 0.8333, 0.2201], ["Ga", 0.0, 0.0, 0.2201], ["Ga", 0.1667, 0.3333, 0.2201], ["Ga", 0.3333, 0.6667, 0.2201], ["Ga", 0.3333, 0.1667, 0.2201], ["Ga", 0.5, 0.5, 0.2201], ["Ga", 0.6667, 0.8333, 0.2201], ["Ga", 0.5, 0.0, 0.2201], ["Ga", 0.6667, 0.3333, 0.2201], ["Ga", 0.8333, 0.6667, 0.2201], ["Ga", 0.8333, 0.1667, 0.2201], ["N", 0.1667, 0.6667, 0.2337], ["N", 0.3333, 1.0, 0.2337], ["N", 0.1667, 0.1667, 0.2337], ["N", 0.3333, 0.5, 0.2337], ["N", 0.5, 0.8333, 0.2337], ["N", 0.5, 0.3333, 0.2337], ["N", 0.6667, 0.6667, 0.2337], ["N", 0.8333, 1.0, 0.2337], ["N", 0.6667, 0.1667, 0.2337], ["N", 0.8333, 0.5, 0.2337], ["N", 0.0, 0.8333, 0.2337], ["N", 1.0, 0.3333, 0.2337], ["H", 0.3333, 1.0, 0.2553], ["H", 0.1667, 0.1667, 0.2553], ["H", 0.3333, 0.5, 0.2553], ["H", 0.5, 0.8333, 0.2553], ["H", 0.6667, 0.6667, 0.2553], ["H", 0.6667, 0.1667, 0.2553], ["H", 0.8333, 0.5, 0.2553], ["H", 0.0, 0.8333, 0.2553], ["H", 1.0, 0.3333, 0.2553], ["O", 0.1741, 0.4307, 0.7157], ["N", 0.5003, 0.4026, 0.7673], ["Si", 0.8925, 0.7166, 0.8809], ["Si", 0.1324, 0.4402, 0.7739], ["N", 0.0075, 0.9052, 0.6839], ["O", 0.2191, 0.0277, 0.7222], ["Si", 0.9236, 0.1345, 0.7541], ["N", 0.5292, 0.4385, 0.9562], ["N", 0.1455, 0.5938, 0.7659], ["O", 0.3222, 0.9423, 0.9167], ["O", 0.0356, 0.2662, 0.8524], ["O", 0.3254, 0.2506, 0.8114], ["Si", 0.8496, 0.9003, 0.7985], ["Si", 0.9393, 0.7954, 0.9463], ["O", 0.2662, 0.8955, 0.7815], ["N", 0.7191, 0.7361, 0.8022], ["O", 0.473, 0.4837, 0.6345], ["O", 0.7945, 0.0821, 0.8728], ["Si", 0.3511, 0.5138, 0.6455], ["O", 0.9384, 0.8544, 0.8633], ["Si", 0.3303, 0.8184, 0.9348], ["Y", 0.4281, 0.1767, 0.7248], ["O", 0.7683, 0.1069, 0.7446], ["O", 0.1955, 0.4269, 0.937], ["Si", 0.7184, 0.0857, 0.9009], ["O", 0.7444, 0.4878, 0.9157], ["Si", 0.0063, 0.9632, 0.8381], ["N", 0.004, 0.2834, 0.7714], ["O", 0.4167, 0.6825, 0.6323], ["O", 0.9061, 0.923, 0.9556], ["Y", 0.6857, 0.5532, 0.6705], ["O", 0.3234, 0.7027, 0.7195], ["Si", 0.3734, 0.9251, 0.6805], ["Si", 0.1715, 0.274, 0.712], ["O", 0.4065, 0.1475, 0.8713], ["O", 0.4644, 0.5912, 0.7319], ["O", 0.2844, 0.2609, 0.9237], ["N", 0.9491, 0.9717, 0.6313], ["O", 0.8749, 0.9823, 0.7694], ["Si", 0.6036, 0.8095, 0.9299], ["O", 0.8631, 0.5181, 0.6998], ["O", 0.162, 0.7932, 0.8339], ["Si", 0.9958, 0.8626, 0.6481], ["O", 0.9207, 0.5989, 0.815], ["O", 0.6072, 0.6975, 0.9077], ["O", 0.8443, 0.0257, 0.6776], ["O", 0.7999, 0.2101, 0.8271], ["Si", 0.3865, 0.3916, 0.7924], ["Y", 0.0517, 0.7356, 0.7789], ["N", 0.0166, 0.1335, 0.7249], ["N", 0.7198, 0.3522, 0.9633], ["O", 0.1322, 0.8704, 0.6328], ["O", 0.8121, 0.6456, 0.9618], ["O", 0.8645, 0.6986, 0.6382], ["O", 0.1934, 0.6677, 0.9275], ["O", 0.5439, 0.1106, 0.626], ["O", 0.8202, 0.5394, 0.7563], ["N", 0.7374, 0.98, 0.9252], ["Si", 0.4168, 0.2737, 0.9425], ["O", 0.0529, 0.4448, 0.8938], ["O", 0.1607, 0.0677, 0.8477], ["O", 0.127, 0.2009, 0.6796], ["O", 0.3494, 0.1779, 0.6342], ["Si", 0.4333, 0.0804, 0.8993], ["N", 0.892, 0.0154, 0.8271], ["O", 0.7848, 0.2466, 0.9137], ["O", 0.4898, 0.5117, 0.8162], ["O", 0.6606, 0.3452, 0.8316], ["Si", 0.1143, 0.4311, 0.863], ["Si", 0.1229, 0.8837, 0.7069], ["Y", 0.2962, 0.2899, 0.8566], ["O", 0.3463, 0.1537, 0.9658], ["O", 0.2766, 0.4442, 0.7836], ["Si", 0.9928, 0.0547, 0.6923], ["O", 0.5081, 0.0427, 0.748], ["Y", 0.3843, 0.8039, 0.7665], ["O", 0.4606, 0.8082, 0.9221], ["O", 0.9664, 0.6293, 0.8715], ["N", 0.2098, 0.8167, 0.688], ["N", 0.0675, 0.1786, 0.9673], ["O", 0.201, 0.4221, 0.631], ["N", 0.3329, 0.3187, 0.7202], ["O", 0.6897, 0.249, 0.7826], ["O", 0.0836, 0.8261, 0.9594], ["O", 0.6223, 0.3488, 0.644], ["O", 0.479, 0.8695, 0.6708], ["Si", 0.0364, 0.6394, 0.8399], ["O", 0.4975, 0.2232, 0.9199], ["Si", 0.584, 0.6192, 0.8773], ["Y", 0.3055, 0.0113, 0.821], ["O", 0.6235, 0.718, 0.6693], ["Si", 0.5511, 0.7931, 0.655], ["Si", 0.6611, 0.2109, 0.8163], ["O", 0.6882, 0.2892, 0.7298], ["Si", 0.4856, 0.1827, 0.6487], ["N", 0.6125, 0.468, 0.7132], ["Si", 0.668, 0.1673, 0.7524], ["Si", 0.3367, 0.5695, 0.712], ["Si", 0.7523, 0.4614, 0.7264], ["Si", 0.8425, 0.0284, 0.6437], ["O", 0.0819, 0.5203, 0.8405], ["O", 0.8318, 0.1739, 0.9619], ["O", 0.9231, 0.7718, 0.9132], ["O", 0.6727, 0.9068, 0.632], ["Si", 0.822, 0.3057, 0.9458], ["O", 0.0076, 0.1616, 0.917], ["O", 0.999, 0.8924, 0.806], ["Y", 0.0836, 0.5995, 0.7177], ["N", 0.4511, 0.0988, 0.6799], ["O", 0.354, 0.5456, 0.6782], ["O", 0.5632, 0.7048, 0.8521], ["Y", 0.6394, 0.3702, 0.8784], ["Si", 0.1477, 0.2603, 0.9362], ["Si", 0.8993, 0.0688, 0.9433], ["O", 0.5194, 0.0687, 0.8208], ["O", 0.4748, 0.7479, 0.8007], ["Si", 0.6974, 0.4812, 0.9474], ["O", 0.0466, 0.7657, 0.7317], ["N", 0.3455, 0.836, 0.9711], ["Si", 0.48, 0.4509, 0.7345], ["O", 0.5649, 0.0584, 0.8922], ["O", 0.9786, 0.445, 0.9475], ["O", 0.7311, 0.6163, 0.8709], ["O", 0.4923, 0.4479, 0.8788], ["O", 0.8655, 0.1708, 0.63], ["Si", 0.8777, 0.1422, 0.8434], ["Y", 0.7041, 0.5133, 0.7967], ["Si", 0.5606, 0.6876, 0.8168], ["O", 0.2706, 0.4663, 0.8657], ["O", 0.6038, 0.7653, 0.9625], ["Si", 0.1103, 0.5017, 0.9249]]}, "definitions": "The barrier for holes is the channel's valence edge less the insulator's, and that for electrons is the insulator's conduction edge less the channel's. By our own rule, the glass's valence edge passes over one filled level for every 20 anions, which in oxides usually puts it 0.2 to 0.7 eV under the highest, and with nitrogen can put it further. Its conduction edge passes over up to as many empty levels that are spread over fewer than ten atoms.", "run_times": ["r²SCAN and HSE06 on the channel's crystal (4 atoms): 11 s on 16 vCPUs (Intel Xeon).", "melt, quench and vibrations of the glass with PET-MAD, 6 runs (109 atoms): 800 to 2,280 s each on 4 vCPUs (AMD EPYC, Intel Xeon).", "r²SCAN relaxation of the glass in the DFT code, 6 runs (109 atoms): 178 to 402 s each on 16 vCPUs (AMD EPYC).", "levels of the glass in the DFT code, once with HSE06 and twice with dielectric-dependent PBE0, 6 runs (109 atoms): 219 to 388 s each on 16 vCPUs (AMD EPYC, Intel Xeon).", "melt and quench of the insulator on the channel with PET-MAD, 10 runs (299 atoms): 759 to 1,941 s each on 16 vCPUs (AMD EPYC, Intel Xeon).", "r²SCAN relaxation of the stack in the DFT code, 10 runs (389 atoms): 534 to 835 s each on 16 vCPUs (AMD EPYC)."]}